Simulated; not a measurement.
{"material": "amorphous SiO₂/largely crystalline HfO₂ with an oxide layer of 75% Ti and 25% Be", "family": "dipole layers between amorphous silica and largely crystalline hafnia", "design": {"dopant": "Ti", "codopant": "Be", "share": 25}, "added_cations_1e14_per_cm2": {"Be": 1.81, "Ti": 5.44}, "method": "Learned potentials made this structure. NEP89 quenched the two films, and PET-MAD relaxed them, and then, with every mass set to 25 u, melted the middle of the stack at 5000 K, held it at 3200 K for 4.5 ps, cooled it to 1400 K in 9 ps and then to 100 K, and relaxed it. r²SCAN at 500 eV (PAW, Γ point, dipole correction) then relaxed it for up to 12 steps, towards 0.12 eV/Å. Atoms tagged 0 stayed where the potentials put them, and those tagged 2 moved as one body. The undoped stacks' and crystalline oxides' values were calculated beforehand in the DFT code, with the same PAW files. A threshold shift is the vacuum step of a blank, which is the same stack with a layer of HfO₂, less this stack's.", "check_against_measurements": "This method missed its check: for six elements, differences between mean shifts were 0.32 V off, where 0.25 was allowed and predicting no change gives 0.44. That supports a large change's direction, and not its size. The other quantities are unchecked. No measured shift was compared for Be. Measured with Ti alone, in other stacks: about +0.25 V for 1 nm of its oxide (Maeng et al., Applied Physics Letters 96, 082905, 2010).", "limits": "There is no silicon channel, gate metal or fixed charge, and the layer was put at the interface by hand. The potentials have no explicit long-range electrostatics. PET-MAD's energies favour large dipoles more than r²SCAN's do, so it probably exaggerates differences between layers. The slab's free faces can set its gap. The melt's height is fixed by an assumed volume for each oxide, which the added thickness mostly repeats.", "note": "This is one small glass. Its step scatters from glass to glass by 0.6 to 1.2 V, depending on the layer, so only the mean of many is a prediction. A state's shares are as the DFT code divides it among the atoms, and another division would give other shares.", "zero_of_the_shifts": "The blank only adds HfO₂ to HfO₂, which should shift nothing, yet its vacuum step lies 0.26 ± 0.05 V from that of the stack with no layer, for an unknown cause. So the zero of these shifts is unsure by about that much, and those from the blank were mostly more negative than the measured ones. This layer's mean shift is negative from the blank and positive from the stack with no layer, so the calculation doesn't show which way it moves a threshold.", "threshold_shift_of_all_cells_V": {"mean": -0.066, "standard_error": 0.066, "cells": 126, "mean_from_the_stack_with_no_layer": 0.199}, "r2SCAN": {"vacuum_step_hafnia_less_silica_eV": -1.404, "slab_gap_eV": 2.328, "highest_filled_state_shares": {"Si": 0.01, "O": 0.9, "Hf": 0.02, "Be": 0.0, "Ti": 0.08}, "lowest_empty_state_shares": {"Si": 0.01, "O": 0.2, "Hf": 0.01, "Be": 0.0, "Ti": 0.79}, "threshold_shift_V": -0.738, "largest_force_left_eV_per_angstrom": 0.085, "dopants": {"Be": {"effective_coordination_number": 3.35, "oxygen_bond_angstrom": 1.572, "share_of_its_oxygens_on_Si": 0.14, "share_of_its_oxygens_on_Hf": 0.71}, "Ti": {"effective_coordination_number": 3.76, "oxygen_bond_angstrom": 1.837, "share_of_its_oxygens_on_Si": 0.3, "share_of_its_oxygens_on_Hf": 0.55}}, "Si_O_Si_bridges": 43, "oxygens_on_one_Si": 10, "O_O_bonds": 0}, "structure_from_the_learned_potentials": {"cell_angstrom": [10.5, 10.5, 29.0], "elements": "Si Si O O O Si O Si Si O O Si O O Si O O O O O O Si O O Si Si Si Si O O O Si O O O O Si O Si O O O O O Si O O O Si O O Si O Si O O Si O O O Si O Si O O O O O Si O Si O Hf O Hf O O O O O O O O O Hf Hf Hf Hf O O O O O O O Hf Hf Hf O O O O O Hf Hf O O O O Hf O Hf O O O Hf O Hf Hf O Hf O O Hf O O O O Hf Hf Hf O Hf O O O O O Hf O Hf O O O Be O Be O Ti O O O Ti Ti O O O O O Ti Ti O O O Ti O", "tags": "1101001110111000010010110100001001100010000000110111110001011111001110111111111111212121212221121122212222212222121221221212122121211121211112221111111111111111111111", "positions_angstrom": [[7.879, 6.86, 12.36], [5.54, 7.442, 9.649], [6.332, 1.3, 5.351], [1.652, 3.412, 11.387], [5.314, 8.679, 8.559], [4.929, 1.329, 6.205], [4.952, 10.25, 12.607], [8.339, 4.396, 10.675], [8.525, 1.72, 11.866], [9.841, 3.925, 7.078], [7.519, 5.645, 11.317], [1.234, 10.086, 11.462], [8.436, 1.581, 13.522], [1.359, 10.039, 5.598], [8.41, 9.022, 7.545], [3.289, 8.158, 5.778], [5.456, 6.79, 6.574], [9.923, 4.771, 10.838], [3.045, 9.826, 7.791], [9.927, 9.384, 7.116], [4.441, 6.332, 10.116], [8.284, 3.799, 7.54], [1.652, 0.856, 10.515], [10.446, 9.376, 10.737], [10.483, 0.13, 6.243], [0.281, 6.636, 13.544], [7.74, 1.018, 6.126], [6.879, 6.454, 7.269], [4.402, 2.863, 6.285], [0.426, 1.409, 7.113], [10.025, 1.976, 11.381], [3.821, 6.833, 6.557], [3.861, 0.31, 5.515], [7.639, 5.328, 15.527], [8.157, 7.502, 17.45], [8.003, 7.577, 6.94], [0.567, 2.962, 7.504], [3.082, 6.84, 8.036], [0.875, 2.266, 10.555], [7.867, 2.301, 7.112], [8.279, 9.181, 9.137], [9.19, 0.723, 5.372], [6.716, 6.516, 8.888], [3.444, 5.372, 5.931], [4.472, 10.071, 8.564], [1.948, 3.514, 6.93], [8.735, 8.339, 15.102], [4.287, 0.025, 10.084], [2.856, 9.693, 6.161], [1.178, 5.714, 12.549], [7.762, 3.084, 11.485], [3.28, 5.737, 9.192], [5.372, 8.335, 11.036], [0.595, 5.71, 16.574], [8.104, 3.951, 9.132], [0.556, 2.949, 9.123], [3.469, 4.04, 6.88], [0.713, 0.107, 12.904], [7.447, 10.14, 6.907], [0.95, 8.104, 13.46], [4.614, 0.595, 13.92], [3.202, 0.059, 14.524], [1.014, 4.896, 11.185], [8.196, 8.19, 11.501], [3.98, 4.497, 8.386], [5.157, 0.792, 7.739], [1.886, 5.551, 9.973], [6.705, 7.123, 13.427], [4.292, 9.526, 11.349], [7.414, 4.981, 6.844], [8.804, 9.396, 10.653], [7.269, 4.982, 18.569], [7.819, 6.838, 19.344], [2.352, 7.695, 19.894], [9.15, 3.952, 18.471], [0.684, 2.038, 14.872], [9.403, 8.002, 19.978], [8.65, 0.608, 15.828], [9.342, 5.496, 19.786], [2.324, 8.031, 16.009], [4.226, 2.414, 18.184], [0.635, 6.928, 17.755], [2.438, 9.533, 23.64], [5.955, 7.421, 19.916], [2.435, 2.848, 22.115], [4.132, 1.018, 19.608], [5.935, 8.097, 22.12], [2.55, 3.677, 18.209], [4.186, 6.694, 21.634], [5.859, 0.134, 19.537], [9.437, 9.529, 23.645], [7.685, 9.216, 21.828], [2.435, 1.472, 23.587], [0.452, 6.219, 15.072], [6.029, 2.722, 19.966], [4.188, 0.183, 23.212], [2.151, 8.846, 18.077], [9.263, 9.28, 16.709], [2.436, 6.723, 23.59], [0.686, 9.216, 21.824], [0.689, 6.695, 21.633], [0.255, 9.624, 18.276], [0.686, 3.966, 21.822], [5.936, 2.849, 22.115], [7.687, 0.182, 23.213], [2.434, 4.281, 23.641], [7.684, 6.696, 21.634], [3.878, 7.668, 17.882], [4.185, 1.445, 21.631], [7.686, 5.432, 23.213], [0.688, 1.444, 21.629], [9.436, 2.848, 22.114], [2.15, 5.181, 16.723], [5.937, 4.277, 23.644], [9.498, 0.138, 20.23], [4.186, 5.432, 23.215], [7.687, 1.444, 21.63], [3.808, 6.535, 16.144], [0.687, 5.432, 23.212], [9.436, 6.719, 23.587], [0.716, 1.053, 19.592], [4.186, 3.967, 21.826], [4.541, 5.093, 17.849], [9.436, 8.098, 22.119], [2.435, 10.344, 19.621], [4.189, 9.219, 21.823], [9.436, 1.468, 23.583], [0.588, 10.125, 15.641], [2.437, 8.099, 22.117], [7.688, 1.025, 19.534], [0.687, 0.183, 23.211], [2.931, 10.464, 17.166], [4.16, 6.546, 19.477], [2.708, 5.154, 19.69], [5.935, 9.526, 23.649], [6.068, 2.882, 15.934], [9.437, 4.279, 23.642], [2.388, 2.446, 19.996], [5.989, 3.506, 18.088], [7.746, 2.396, 17.933], [0.801, 6.078, 19.656], [5.937, 1.467, 23.582], [7.687, 3.967, 21.825], [5.933, 6.718, 23.59], [5.377, 7.424, 14.105], [3.036, 2.689, 16.009], [9.454, 9.418, 19.318], [1.159, 1.919, 17.722], [7.495, 6.96, 15.648], [5.992, 0.396, 14.831], [0.695, 4.238, 18.829], [9.252, 6.455, 13.101], [1.933, 1.146, 16.221], [7.297, 1.566, 15.155], [3.826, 7.727, 13.975], [8.22, 9.963, 18.29], [9.909, 4.659, 16.774], [2.672, 9.251, 11.661], [9.485, 2.544, 19.912], [2.403, 8.772, 14.347], [10.248, 0.73, 14.365], [4.542, 2.19, 13.618], [8.132, 0.288, 11.215], [4.229, 5.035, 14.806], [4.429, 3.322, 15.043], [5.598, 7.334, 15.675]]}, "structure_after_r2SCAN": {"cell_angstrom": [10.5, 10.5, 29.0], "elements": "Si Si O O O Si O Si Si O O Si O O Si O O O O O O Si O O Si Si Si Si O O O Si O O O O Si O Si O O O O O Si O O O Si O O Si O Si O O Si O O O Si O Si O O O O O Si O Si O Hf O Hf O O O O O O O O O Hf Hf Hf Hf O O O O O O O Hf Hf Hf O O O O O Hf Hf O O O O Hf O Hf O O O Hf O Hf Hf O Hf O O Hf O O O O Hf Hf Hf O Hf O O O O O Hf O Hf O O O Be O Be O Ti O O O Ti Ti O O O O O Ti Ti O O O Ti O", "tags": "1101001110111000010010110100001001100010000000110111110001011111001110111111111111212121212221121122212222212222121221221212122121211121211112221111111111111111111111", "positions_angstrom": [[8.197, 6.805, 12.41], [5.573, 7.451, 9.644], [6.332, 1.3, 5.351], [1.86, 3.335, 11.286], [5.314, 8.679, 8.559], [4.929, 1.329, 6.205], [5.076, 10.264, 12.533], [8.483, 4.324, 10.687], [8.735, 1.646, 11.911], [9.841, 3.925, 7.078], [7.755, 5.597, 11.387], [1.36, 9.997, 11.385], [8.68, 1.429, 13.566], [1.359, 10.039, 5.598], [8.41, 9.022, 7.545], [3.289, 8.158, 5.778], [5.456, 6.79, 6.574], [10.073, 4.676, 10.866], [3.045, 9.826, 7.791], [9.927, 9.384, 7.116], [4.462, 6.36, 10.115], [8.284, 3.799, 7.54], [1.739, 0.788, 10.443], [10.571, 9.298, 10.645], [10.483, 0.13, 6.243], [0.627, 6.477, 13.662], [7.74, 1.018, 6.126], [6.879, 6.454, 7.269], [4.402, 2.863, 6.285], [0.426, 1.409, 7.113], [10.232, 1.94, 11.461], [3.821, 6.833, 6.557], [3.861, 0.31, 5.515], [8.125, 5.157, 15.526], [8.648, 7.22, 17.562], [8.003, 7.577, 6.94], [0.567, 2.962, 7.504], [3.082, 6.84, 8.036], [0.999, 2.216, 10.51], [7.867, 2.301, 7.112], [8.279, 9.181, 9.137], [9.19, 0.723, 5.372], [6.716, 6.516, 8.888], [3.444, 5.372, 5.931], [4.472, 10.071, 8.564], [1.948, 3.514, 6.93], [9.144, 8.14, 15.218], [4.372, 0.036, 10.082], [2.856, 9.693, 6.161], [1.419, 5.502, 12.631], [7.952, 2.995, 11.512], [3.31, 5.748, 9.196], [5.507, 8.329, 11.027], [1.061, 5.434, 16.672], [8.104, 3.951, 9.132], [0.556, 2.949, 9.123], [3.469, 4.04, 6.88], [0.839, -0.076, 12.865], [7.447, 10.14, 6.907], [1.419, 7.889, 13.64], [4.892, 0.432, 13.952], [3.477, -0.063, 14.58], [1.165, 4.807, 11.21], [8.384, 8.134, 11.512], [3.98, 4.497, 8.386], [5.157, 0.792, 7.739], [1.933, 5.563, 9.995], [7.093, 7.047, 13.546], [4.397, 9.497, 11.318], [7.414, 4.981, 6.844], [8.928, 9.341, 10.624], [7.8, 4.675, 18.698], [8.371, 6.526, 19.461], [2.89, 7.384, 20.068], [9.697, 3.63, 18.632], [1.06, 1.788, 14.946], [9.966, 7.674, 20.115], [8.988, 0.342, 15.867], [9.88, 5.181, 19.923], [2.872, 7.653, 16.138], [4.763, 2.115, 18.303], [1.156, 6.61, 17.894], [3.004, 9.187, 23.803], [6.517, 7.088, 20.074], [3.001, 2.502, 22.277], [4.722, 0.756, 19.769], [6.501, 7.751, 22.283], [3.03, 3.337, 18.318], [4.752, 6.348, 21.797], [6.428, -0.161, 19.704], [10.003, 9.183, 23.807], [8.251, 8.87, 21.99], [3.001, 1.126, 23.75], [0.788, 5.968, 15.181], [6.522, 2.419, 20.132], [4.754, -0.163, 23.374], [2.675, 8.527, 18.189], [9.726, 9.04, 16.812], [3.002, 6.377, 23.752], [1.252, 8.87, 21.987], [1.255, 6.349, 21.796], [0.784, 9.299, 18.385], [1.252, 3.62, 21.984], [6.502, 2.503, 22.277], [8.253, -0.164, 23.376], [3.0, 3.935, 23.804], [8.25, 6.35, 21.796], [4.42, 7.392, 18.079], [4.751, 1.099, 21.793], [8.252, 5.086, 23.376], [1.254, 1.098, 21.791], [10.002, 2.502, 22.277], [2.603, 4.857, 16.817], [6.503, 3.931, 23.806], [10.078, -0.211, 20.382], [4.752, 5.086, 23.378], [8.253, 1.098, 21.792], [4.34, 6.16, 16.409], [1.253, 5.086, 23.375], [10.002, 6.373, 23.75], [1.28, 0.719, 19.741], [4.752, 3.621, 21.989], [5.087, 4.808, 17.937], [10.002, 7.752, 22.281], [3.046, 10.045, 19.664], [4.755, 8.873, 21.986], [10.002, 1.122, 23.746], [0.946, 9.89, 15.705], [3.003, 7.753, 22.28], [8.267, 0.695, 19.703], [1.253, -0.163, 23.373], [3.287, 10.121, 17.132], [4.69, 6.257, 19.659], [3.26, 4.847, 19.773], [6.501, 9.18, 23.811], [6.565, 2.558, 16.072], [10.003, 3.933, 23.804], [2.936, 2.125, 20.144], [6.544, 3.177, 18.244], [8.278, 2.084, 18.14], [1.339, 5.772, 19.801], [6.503, 1.121, 23.744], [8.253, 3.621, 21.987], [6.499, 6.372, 23.752], [5.77, 7.336, 14.216], [3.478, 2.411, 16.165], [10.029, 9.087, 19.437], [1.636, 1.613, 17.864], [7.904, 6.767, 15.74], [6.263, 0.075, 14.822], [1.224, 3.923, 18.998], [9.619, 6.482, 13.11], [2.324, 0.872, 16.279], [7.604, 1.227, 15.157], [4.311, 7.782, 13.904], [8.767, 9.676, 18.439], [10.398, 4.363, 16.933], [2.788, 9.161, 11.539], [10.053, 2.207, 20.071], [2.859, 8.549, 14.535], [10.579, 0.507, 14.435], [4.962, 2.048, 13.762], [8.322, 0.245, 11.218], [4.713, 4.79, 14.948], [4.89, 3.084, 15.238], [5.979, 7.108, 15.771]]}, "run_times": ["melt and quench of 2 cells with the learned potential PET-MAD, 64 runs (166 atoms): 2,324 to 5,666 s each on 4 vCPUs (AMD EPYC, Intel Xeon).", "r²SCAN relaxation, 128 runs (166 atoms): 115 to 806 s each on 16 vCPUs (AMD EPYC, Intel Xeon).", "HSE06 single point, 4 runs (166 atoms): 637 to 804 s each on 16 vCPUs (AMD EPYC, Intel Xeon)."]}